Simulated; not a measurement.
{"material": "amorphous Zr₃₆Ti₃₄Al₃₀ oxide", "family": "amorphous high-κ oxides", "design": {"base": "Zr", "second": "Ti", "second_percent": 34, "third": "Al", "third_percent": 30, "fourth": null, "fourth_percent": 0, "nitrogen": 0}, "nominal_atomic_percent": {"Al": 10.53, "O": 64.91, "Ti": 11.93, "Zr": 12.63}, "method": "One cell of this glass, which learned potentials quenched from the melt and DFT then relaxed. One cell's values scatter about the glass's. Springs kept the hot anions from pairing. So fast a quench leaves more disorder than a real glass has, and the composition may really crystallise or unmix. VASP then calculated the cells in r²SCAN+rVV10 at one k-point, without spin. A cell counts as relaxed if no force is over 0.15 eV/Å. A learned potential proposes how the ions follow a strain or a field, and directions in which it slides are pinned. That can leave one cell's modulus a fifth too high. The moduli are Voigt's averages, an upper bound. Neighbours are counted within 1.32 times the cation's usual distance to its three nearest anions, and their means are over the cations. The mean bond length averages each kind of bond's median. The formation energy is from the elements' crystals and molecules, whose runs had their own cutoff and k-meshes, with no correction. The electrons' responses are plain r²SCAN's. The spectrum is of independent electrons on a finer mesh, with the empty bands raised by HSE06's shift. Tauc's line is fitted where α is 30,000 to 200,000 per cm, and no gap is given where it ends well below the cells' lowest transitions. The index is at 633 nm, from ε∞ in a finite field, with that spectrum's dispersion.", "check_against_measurements": {"summary": "Against measurements on dense films and bulk glasses of oxides and oxynitrides, this method's mean error, and its root-mean-square error in a change, were: density 1% low and 5% (45 cases); Young's modulus 18% low and 21% (29 cases); index 1% high and 3% (34 cases); dielectric constant κ 3% low and 37% (76 cases); Tauc gap 13% low and 23% (31 cases, and 1 with no value). Over amorphous materials of all sorts, they were 1% high and 2% for 50 bond lengths, and 1% high and 13% for 53 coordination numbers. No formation energy or thermal conductivity was compared.", "properties": {"density": {"bar": "met", "least_change_taken_as_resolved": "12%"}, "Young's modulus": {"bar": "missed, with an error in a change of 21% (23% among films), against a bar of 11% and 64% for predicting no change", "least_change_taken_as_resolved": "26%"}, "refractive index": {"bar": "missed, with an error in a change of 4.1% among films, against a bar of 3.5% and 19% for predicting no change", "least_change_taken_as_resolved": "7%"}, "dielectric constant κ": {"bar": "missed, with an error in a change of 37% (45% among films), against a bar of 15% and 90% for predicting no change", "least_change_taken_as_resolved": "57%"}, "Tauc gap": {"bar": "missed, with an error in a change of 23%, against a bar of 9% and 39% for predicting no change", "least_change_taken_as_resolved": "26%"}, "mean bond length": {"bar": "missed, with an error in a change of 2.7% among films, against a bar of 2% and 22% for predicting no change", "least_change_taken_as_resolved": "4%"}, "mean coordination number": {"bar": "missed, with an error in a change of 13% (15% among films), against a bar of 10% and 69% for predicting no change", "least_change_taken_as_resolved": "17%"}}}, "known_limit": "In the comparison with measurements, five of nine films with much La or Zr had a calculated κ of 1.6 to 1.8 times the measured one, though two of LaLuO₃ had a third too little. So a rise in κ that comes from adding either may not be real.", "atoms_in_the_cell": {"Al": 12, "O": 66, "Ti": 12, "Zr": 12}, "density_g_per_cm3": 4.278, "youngs_modulus_gpa": 149.263, "mean_coordination": 5.528, "mean_bond_length_angstrom": 1.964, "formation_energy_ev_per_atom": -3.409, "static_dielectric_constant": 20.235, "refractive_index": 2.106, "tauc_gap_ev": 4.428, "bulk_modulus_gpa": 128.826, "shear_modulus_gpa": 57.106, "electronic_dielectric_constant": 4.263, "hse06_gap_between_levels_at_gamma_ev": 4.581, "failures": [], "structure_from_the_learned_potential": {"cubic_cell_side_angstrom": 10.589, "positions_angstrom": {"Al": [[0.895, 4.37, 5.502], [10.545, 3.957, 8.749], [3.087, 1.315, 0.958], [7.539, 10.491, 1.168], [6.689, 2.834, 7.407], [0.978, 1.487, 6.715], [6.066, 6.544, 10.447], [9.495, 9.167, 3.24], [9.921, 2.519, 4.049], [2.601, 2.064, 8.617], [7.125, 7.168, 2.204], [6.035, 4.643, 2.639]], "O": [[9.209, 10.134, 1.775], [8.499, 2.72, 2.892], [9.876, 0.569, 9.653], [0.91, 2.471, 8.239], [10.467, 2.839, 1.006], [3.025, 0.9, 9.81], [0.68, 7.721, 0.535], [8.78, 9.844, 4.666], [1.373, 0.191, 0.994], [4.662, 9.701, 4.554], [10.379, 4.237, 4.027], [5.158, 2.55, 6.63], [0.252, 8.231, 7.009], [6.321, 2.42, 9.138], [10.308, 0.299, 6.879], [7.657, 5.394, 2.732], [3.793, 6.271, 7.552], [7.947, 6.968, 7.797], [0.619, 6.27, 5.349], [4.488, 9.776, 0.289], [1.325, 9.537, 9.009], [10.037, 5.947, 9.084], [9.006, 3.392, 9.542], [5.541, 6.348, 1.544], [8.214, 1.626, 0.693], [3.645, 3.407, 9.085], [7.049, 10.468, 9.953], [6.547, 0.694, 5.422], [6.755, 8.866, 1.502], [0.343, 8.258, 3.749], [2.618, 4.363, 5.712], [3.328, 8.299, 1.908], [8.154, 9.638, 7.5], [6.517, 0.56, 2.549], [9.235, 8.515, 9.545], [8.012, 1.684, 7.554], [3.095, 5.339, 0.77], [0.822, 2.428, 5.248], [2.695, 1.186, 7.084], [4.77, 1.884, 0.544], [1.318, 4.513, 9.795], [4.344, 4.717, 3.223], [3.704, 1.928, 4.678], [3.151, 7.22, 4.504], [8.759, 7.648, 2.74], [8.567, 6.288, 5.364], [1.488, 5.775, 2.752], [3.511, 0.374, 2.416], [3.195, 7.588, 9.56], [5.219, 5.231, 9.673], [10.537, 4.533, 7.044], [6.147, 3.25, 3.906], [5.841, 7.882, 9.29], [1.853, 10.267, 4.906], [5.79, 7.742, 3.546], [6.453, 3.851, 1.055], [2.351, 2.661, 1.89], [7.093, 4.485, 7.07], [3.404, 8.787, 6.586], [8.679, 1.899, 5.109], [0.135, 1.258, 3.059], [9.964, 5.379, 1.326], [5.838, 7.838, 6.667], [5.466, 5.774, 5.307], [4.981, 10.428, 8.027], [7.795, 6.661, 0.271]], "Ti": [[5.296, 3.376, 10.232], [5.148, 0.373, 9.745], [6.953, 6.096, 6.326], [8.343, 0.286, 6.044], [7.549, 8.542, 8.749], [4.286, 7.922, 7.978], [8.399, 1.584, 9.389], [4.82, 7.86, 5.103], [7.101, 1.759, 3.88], [10.34, 9.699, 8.356], [10.331, 0.982, 1.171], [9.711, 6.885, 10.57]], "Zr": [[1.336, 4.332, 1.287], [10.029, 6.226, 3.537], [3.425, 6.39, 2.539], [3.141, 5.434, 9.305], [4.393, 3.895, 5.197], [8.54, 3.778, 1.2], [9.837, 6.484, 7.017], [1.605, 8.305, 5.377], [5.022, 9.515, 2.461], [2.234, 8.949, 0.19], [4.419, 0.519, 6.104], [2.148, 1.184, 3.663]]}}, "structure_relaxed_by_dft": {"cubic_cell_side_angstrom": 10.577, "positions_angstrom": {"Al": [[0.892, 4.366, 5.488], [10.519, 3.97, 8.742], [3.103, 1.327, 0.962], [7.529, 10.484, 1.17], [6.685, 2.82, 7.388], [0.956, 1.496, 6.715], [6.059, 6.529, 10.429], [9.483, 9.16, 3.226], [9.896, 2.515, 4.045], [2.584, 2.064, 8.615], [7.12, 7.159, 2.187], [6.029, 4.632, 2.634]], "O": [[9.201, 10.116, 1.756], [8.48, 2.706, 2.889], [9.866, 0.566, 9.647], [0.891, 2.472, 8.241], [10.454, 2.837, 1.02], [3.014, 0.903, 9.807], [0.687, 7.717, 0.524], [8.74, 9.831, 4.638], [1.383, 0.199, 1.015], [4.684, 9.674, 4.549], [10.364, 4.23, 4.01], [5.143, 2.548, 6.637], [0.258, 8.209, 7.016], [6.323, 2.429, 9.121], [10.29, 0.287, 6.858], [7.654, 5.384, 2.718], [3.768, 6.279, 7.538], [7.931, 6.948, 7.794], [0.623, 6.253, 5.349], [4.493, 9.771, 0.287], [1.333, 9.553, 8.998], [10.009, 5.929, 9.074], [8.992, 3.398, 9.55], [5.536, 6.332, 1.531], [8.206, 1.625, 0.695], [3.64, 3.4, 9.079], [7.049, 10.472, 9.943], [6.533, 0.705, 5.43], [6.748, 8.859, 1.501], [0.332, 8.256, 3.757], [2.612, 4.354, 5.711], [3.32, 8.297, 1.909], [8.128, 9.623, 7.488], [6.511, 0.565, 2.546], [9.229, 8.501, 9.526], [8.012, 1.674, 7.55], [3.103, 5.329, 0.771], [0.81, 2.427, 5.24], [2.671, 1.187, 7.081], [4.785, 1.872, 0.534], [1.315, 4.516, 9.781], [4.343, 4.708, 3.225], [3.703, 1.93, 4.666], [3.151, 7.226, 4.497], [8.757, 7.642, 2.708], [8.555, 6.301, 5.345], [1.491, 5.78, 2.747], [3.528, 0.389, 2.419], [3.204, 7.585, 9.562], [5.22, 5.224, 9.636], [10.508, 4.517, 7.027], [6.149, 3.262, 3.919], [5.836, 7.871, 9.286], [1.9, 10.247, 4.889], [5.772, 7.703, 3.524], [6.44, 3.841, 1.051], [2.353, 2.667, 1.883], [7.123, 4.46, 7.038], [3.395, 8.792, 6.587], [8.658, 1.901, 5.113], [0.118, 1.248, 3.066], [9.954, 5.38, 1.315], [5.828, 7.823, 6.671], [5.457, 5.773, 5.32], [4.973, 10.419, 8.015], [7.781, 6.65, 0.271]], "Ti": [[5.284, 3.381, 10.212], [5.148, 0.378, 9.731], [6.958, 6.079, 6.322], [8.326, 0.278, 6.037], [7.538, 8.525, 8.744], [4.282, 7.93, 7.97], [8.388, 1.581, 9.38], [4.829, 7.836, 5.097], [7.091, 1.759, 3.884], [10.331, 9.683, 8.345], [10.319, 0.987, 1.164], [9.706, 6.872, 10.572]], "Zr": [[1.338, 4.337, 1.288], [10.013, 6.223, 3.533], [3.432, 6.388, 2.542], [3.134, 5.435, 9.294], [4.393, 3.884, 5.198], [8.524, 3.782, 1.197], [9.826, 6.467, 7.009], [1.607, 8.292, 5.381], [5.015, 9.503, 2.46], [2.24, 8.957, 0.191], [4.386, 0.509, 6.084], [2.132, 1.188, 3.652]]}}, "run_times": ["melt and quench on the learned potential PET-MAD-S 1.6 (with VASP's single points, to correct its pressure), 6 runs (97 to 102 atoms): 6,316 to 7,103 s each on 4 vCPUs (AMD EPYC).", "r²SCAN+rVV10 relaxation in VASP, 6 runs (97 to 102 atoms): 809 to 8,563 s each on 16 vCPUs (AMD EPYC, Intel Xeon).", "r²SCAN response to a field in VASP, 4 runs (97 to 102 atoms): 1,272 to 2,049 s each on 16 vCPUs (AMD EPYC, Intel Xeon).", "r²SCAN+rVV10 force constants in VASP, 4 runs (97 to 102 atoms): 772 to 1,734 s each on 16 vCPUs (AMD EPYC, Intel Xeon).", "r²SCAN+rVV10 elastic constants in VASP, 6 runs (97 to 102 atoms): 920 to 2,873 s each on 16 vCPUs (AMD EPYC, Intel Xeon).", "HSE06 levels in VASP, 4 runs (97 to 102 atoms): 219 to 327 s each on 16 vCPUs (AMD EPYC, Intel Xeon).", "r²SCAN optical spectrum in VASP, 4 runs (97 to 102 atoms): 715 to 905 s each on 16 vCPUs (AMD EPYC)."]}